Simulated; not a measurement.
{"formula": "CuCrSe2", "space_group": "R3m", "property": "effective masses", "method": {"name": "r²SCAN without spin–orbit coupling or phonons, as the bare bands' conductivity masses, averaged over each edge's carriers at 300 K", "program": "The DFT code and BoltzTraP2 26.3.1", "known_error": "We have no test on magnets, whose masses depend strongly on the functional."}, "notes": ["A carrier's mass is the harmonic mean over directions.", "The distance to the next band is the least at one k-point, among the states within 0.1 eV of the edge.", "Spin–orbit coupling splits a degenerate valence top, and can make the holes' density-of-states mass lighter.", "The moments are held in their order, which a real crystal may have lost at 300 K. Another order, even of nearly the same energy, can halve or double a heavy mass.", "Values are capped at 50 mₑ. A heavier mass is only rough, and the interpolation's noise can make it far too light.", "The remaining notes are on the crystal's structure and ground state.", "r²SCAN can choose the wrong magnetic order, or give one to a crystal that really has none."], "caution": "Some of these results are doubtful; see the notes after them.", "structure": {"cell": {"a": 3.725, "c": 19.065}, "sites": [["Cu", "3a", 0, 0, 0], ["Cr", "3a", 0, 0, 0.1433], ["Se", "3a", 0, 0, 0.397], ["Se", "3a", 0, 0, 0.8783]], "relaxed_in": "r²SCAN", "starting_structure": "a measured one from the Crystallography Open Database"}, "values": {"electron_mass_mₑ": 2.5, "electron_masses_by_direction_mₑ": {"in the ab plane": 1.7, "along c": "over 50"}, "electron_density_of_states_mass_mₑ": 7.6, "effective_density_of_conduction_states_at_300_K_per_cm3": 5.3e+20, "distance_to_the_next_conduction_band_of_its_spin_eV": 0.55, "hole_mass_mₑ": 0.87, "hole_masses_by_direction_mₑ": {"in the ab plane": 0.95, "along c": 0.74}, "hole_density_of_states_mass_mₑ": 1.2, "effective_density_of_valence_states_at_300_K_per_cm3": 3.4e+19, "distance_to_the_next_valence_band_of_its_spin_eV": 0.0}, "ground_state": {"method": "r²SCAN", "program": "dft", "energy_above_hull_meV_per_atom": 37, "magnetic_order": "antiferromagnetic"}, "notes_on_the_results": {"notes": ["Electrons: 1.66 mₑ in the ab plane and 80 along c, with a harmonic mean of 2.46. Their density-of-states mass, with all bands and valleys, is 7.60 mₑ. At the edge's own wavevector, the next band of its spin lies 0.57 eV higher. Among the states within 0.1 eV of the edge, that vertical distance falls to about 0.55 eV.", "Two bands of one spin meet at the valence top.", "The gap of these bands, 0.38 eV, is well under HSE06's, 0.94, but HSE06 can overstate the gaps of such compounds, so either may be the nearer.", "The real crystal may be a metal, without these band edges.", "The magnetic cell is twice as large as the crystal's primitive cell. That folds the bands, so the next band can be the same one, brought from another wavevector.", "The remaining notes are on the crystal's structure and ground state.", "Learned potentials relaxed some other structures of this formula and put them higher, and DFT didn't calculate them, so one may still be lower.", "Without a U, the gap in r²SCAN of a compound with moments on an open d shell can be several times too narrow."]}, "run_times": {"this_property": ["r²SCAN single point with band energies, 7 runs (8 atoms, 1,568 k-points, spin-polarised): from 24 s (bands at 49 k-points) to 51 s (bands at 320 k-points) on 16 vCPUs (AMD EPYC), summing to 4.0 min.", "BoltzTraP2, band interpolation and Boltzmann transport (8 atoms, 12 bands, 571 irreducible k-points): 37 s on 4 vCPUs (AMD EPYC).", "Together these used 66 vCPU-minutes."]}}